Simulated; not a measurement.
{"formula": "Mg3HgCl8", "space_group": "R-3m", "property": "orbital make-up of the electronic states", "method": {"name": "r²SCAN+rVV10, with Löwdin's projections of the states", "program": "our DFT code", "known_error": "In our tests on 61 crystals, our DFT code and VASP agreed within 0.05 eV on a centre and 1 point on a share nine times in ten, but another choice of orbitals often changes a share by 10 to 60% of itself, and typically moves a centre by 0.1 eV, or by 0.3 for an early metal's d and 0.7 for a metal's p."}, "notes": ["Our DFT code projects the states on free atoms' orbitals, made orthogonal by Löwdin's method, and our own script averages over energy, so counts and shares are approximate.", "A shell's centre is the mean energy of the middle 80% of its filled states, over all its element's atoms, and its marks are the means around their 10% and 90% points. Its count includes its share of the bonds, so a formally empty shell has one too.", "Energies are from the valence-band top, and states are counted down to −17 eV. A shell may have gaps between its marks, so its centre is a mean and needn't be a level. Weight in a distant band can pull a mark far out, and the centre too.", "The shares of the highest filled and the lowest empty state are means over any states that are degenerate with them. Those within 0.3 eV can differ, since a flatter band nearby can outweigh that state.", "These states are calculated without spin–orbit coupling, which would split Hg 5d.", "The remaining notes are on the crystal's structure and ground state.", "The gap of a halide in r²SCAN+rVV10 is typically 25 to 35% too narrow, by our tests."], "caution": "Some of these results are doubtful; see the notes after them.", "values": {"filled_shells": {"Hg 5d": {"electrons_per_atom": 10.0, "centre_eV": -5.26, "lower_mark_eV": -5.6, "upper_mark_eV": -3.0}, "Cl 3p": {"electrons_per_atom": 5.7, "centre_eV": -1.98, "lower_mark_eV": -3.6, "upper_mark_eV": -0.8}}, "shares_within_0.3_eV_of_the_valence_band_top_percent": {"Cl 3p": 86, "Hg 5d": 13, "the rest": 1}, "shares_within_0.3_eV_of_the_conduction_band_bottom_percent": {"Cl 3p": 30, "the rest": 70}, "shares_of_the_highest_filled_state_percent": {"Cl 3p": 86, "Hg 5d": 13}, "shares_of_the_lowest_empty_state_percent": {"Cl 3p": 28, "the rest": 72}}, "structure": {"cell": {"a": 7.403, "c": 17.526}, "sites": [["Mg", "9d", 0.5, 0, 0.5], ["Hg", "3b", 0, 0, 0.5], ["Cl", "6c", 0, 0, 0.2446], ["Cl", "18h", 0.1576, 0.8424, 0.0867]], "relaxed_in": "r²SCAN+rVV10", "starting_structure": "a calculated one from the Alexandria database"}, "ground_state": {"method": "r²SCAN+rVV10", "program": "our DFT code", "energy_above_hull_meV_per_atom": 22, "magnetic_order": "none"}, "notes_on_the_results": {"notes": ["The rest of the states lies in shells that aren't named, such as most elements' outer s, or in no orbital, as between the atoms. At the conduction-band bottom it is so large that the named shells are a poor description. Most metals' empty p shells aren't projected on, so their neighbours' counts and shares take in part of that weight.", "The remaining notes are on the crystal's structure and ground state.", "The crystal's relaxation began in space group C2/m with 12 atoms in the primitive cell, and ended within 0.03 Å of the higher symmetry of space group R-3m."]}, "run_times": {"this_property": ["Our DFT code, r²SCAN+rVV10 single point with density of states (12 atoms, 4×4×4 k-mesh, 9×9×9 k-mesh for the density of states): 32 s on 16 vCPUs (Intel Xeon)."]}}